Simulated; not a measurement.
{"material": "amorphous Mg₀.₈Si₀.₂O₀.₈₇N₀.₂₂ on 4H-SiC", "family": "amorphous insulators on GaN and silicon carbide", "design": {"channel": "4H-SiC", "host": "Mg", "guest": "Si", "share": 0.2, "nitrogen": 0.2}, "what": "one periodic stack of amorphous Mg₀.₈Si₀.₂O₀.₈₇N₀.₂₂ and 4H-SiC(0001), with two interfaces", "formula": "Mg48C120H24N16O60Si132", "method": "Quenched from the melt with the learned potential PET-MAD, and partly relaxed in r²SCAN with the channel's inner planes held. The barriers use this stack's line-up, HSE06 edges for the channel, and dielectric-dependent PBE0 edges for the vibrating glass. The channel is two mirrored halves, whose backs are capped with hydrogen and face each other across a gap.", "check_against_measurements": {"summary": "Barriers for holes were compared with 18 photoemission values from three groups, mostly of simple oxides on GaN. A change of insulator within one group's values was 0.63 eV off, against 1.03 eV for predicting no change, but among the metal oxides alone it was hardly better than predicting no change. Barriers for electrons failed the same check (1.6 eV off, no better than no change), and oxynitrides, the interface's own dipole and the other properties are unchecked.", "properties": {"barrier for holes": {"bar": "missed, with an error in a change of 0.63 eV, where 0.5 was allowed and predicting no change gives 1.03", "least_change_taken_as_resolved": "0.65 eV"}}, "failed": {"barrier for electrons": "an error in a change of 1.63 eV, against a bar of 0.50 and 1.60 for predicting no change"}}, "known_limit": "Against 12 measured cases on GaN and SiC, ten of this method's conduction edges were within about 0.8 eV, as often high as low. MgO's was about 3 eV too low, and that of an oxide of Al and Ti 1.5 eV too high. So a change in the barrier for electrons between insulators was no better than predicting none.", "caveats": ["By our own rule, a cell is partly crystallised if its cations' strongest Bragg peak is over half a perfect crystal's. Glassy ones have 0.15 to 0.4 of it, and some lie between.", "The hybrid's gaps of these glasses can miss those of real films by about 2 eV either way. Silica's is 9.9 eV against a measured 8.9 (Afanas'ev and Stesmans, 2000), and MgO's barriers on GaN are 2.3 eV for holes and 0.1 for electrons, against a measured 1.2 and 2.8 (Supardan and colleagues, 2019)."], "why_null": "On GaN, this method put the conduction edge about 3 eV too low for MgO, and 1.5 eV too high for an oxide of Al and Ti, so it gives no barrier for electrons for insulators like those.", "quench_ps": 13.8, "partly_crystallised": false, "strongest_bragg_peak_of_the_cations": 0.307, "barriers_ev": {"electrons": null, "holes": 1.627}, "r2scan_gap_at_one_k_point_ev": 2.442, "largest_force_left_ev_angstrom": 0.028, "structure_from_learned_potential": {"lattice_angstrom": [[9.228, 5.328, 0.0], [-9.228, 5.328, 0.0], [0.0, 0.0, 45.671]], "sites_fractional": [["Si", 0.003, 0.5031, 0.599], ["Si", 0.1616, 0.8367, 0.6002], ["Si", 0.9989, 0.9983, 0.6003], ["Si", 0.1675, 0.3361, 0.6028], ["Si", 0.3355, 0.6713, 0.6003], ["Si", 0.328, 0.1663, 0.6002], ["Si", 0.4989, 0.502, 0.6021], ["Si", 0.6658, 0.8368, 0.6009], ["Si", 0.4987, 0.0028, 0.6004], ["Si", 0.6662, 0.334, 0.5978], ["Si", 0.8294, 0.6678, 0.5989], ["Si", 0.8345, 0.1699, 0.6007], ["C", 0.1682, 0.6724, 0.5869], ["C", 0.3306, 0.0005, 0.5869], ["C", 0.1633, 0.1667, 0.5869], ["C", 0.3327, 0.5029, 0.587], ["C", 0.5007, 0.8374, 0.5867], ["C", 0.497, 0.3329, 0.5865], ["C", 0.6639, 0.6694, 0.5863], ["C", 0.8339, 0.0019, 0.5874], ["C", 0.6664, 0.1664, 0.5861], ["C", 0.834, 0.5018, 0.5857], ["C", 0.998, 0.8344, 0.5857], ["C", 0.0004, 0.3351, 0.5866], ["Si", 0.1672, 0.6678, 0.545], ["Si", 0.3328, 1.0, 0.5451], ["Si", 0.166, 0.1669, 0.5453], ["Si", 0.3332, 0.5004, 0.5457], ["Si", 0.5002, 0.8336, 0.5451], ["Si", 0.4989, 0.3334, 0.5451], ["Si", 0.6655, 0.6671, 0.5452], ["Si", 0.8337, 0.0003, 0.5453], ["Si", 0.6667, 0.1663, 0.5448], ["Si", 0.8334, 0.5002, 0.5445], ["Si", 0.9999, 0.8339, 0.5445], ["Si", 0.0003, 0.3334, 0.5453], ["C", 0.1667, 0.5, 0.5312], ["C", 0.3333, 0.8333, 0.5312], ["C", 0.1667, 1.0, 0.5312], ["C", 0.3333, 0.3333, 0.5312], ["C", 0.5, 0.6667, 0.5312], ["C", 0.5, 0.1667, 0.5312], ["C", 0.6667, 0.5, 0.5312], ["C", 0.8333, 0.8333, 0.5312], ["C", 0.6667, 1.0, 0.5312], ["C", 0.8333, 0.3333, 0.5312], ["C", 0.0, 0.6667, 0.5312], ["C", 0.0, 0.1667, 0.5312], ["Si", 0.1667, 0.5, 0.4898], ["Si", 0.3333, 0.8333, 0.4898], ["Si", 0.1667, 1.0, 0.4898], ["Si", 0.3333, 0.3333, 0.4898], ["Si", 0.5, 0.6667, 0.4898], ["Si", 0.5, 0.1667, 0.4898], ["Si", 0.6667, 0.5, 0.4898], ["Si", 0.8333, 0.8333, 0.4898], ["Si", 0.6667, 1.0, 0.4898], ["Si", 0.8333, 0.3333, 0.4898], ["Si", 0.0, 0.6667, 0.4898], ["Si", 0.0, 0.1667, 0.4898], ["C", 0.1667, 0.6667, 0.476], ["C", 0.3333, 0.0, 0.476], ["C", 0.1667, 0.1667, 0.476], ["C", 0.3333, 0.5, 0.476], ["C", 0.5, 0.8333, 0.476], ["C", 0.5, 0.3333, 0.476], ["C", 0.6667, 0.6667, 0.476], ["C", 0.8333, 0.0, 0.476], ["C", 0.6667, 0.1667, 0.476], ["C", 0.8333, 0.5, 0.476], ["C", 0.0, 0.8333, 0.476], ["C", 0.0, 0.3333, 0.476], ["Si", 0.1667, 0.6667, 0.4346], ["Si", 0.3333, 0.0, 0.4346], ["Si", 0.1667, 0.1667, 0.4346], ["Si", 0.3333, 0.5, 0.4346], ["Si", 0.5, 0.8333, 0.4346], ["Si", 0.5, 0.3333, 0.4346], ["Si", 0.6667, 0.6667, 0.4346], ["Si", 0.8333, 0.0, 0.4346], ["Si", 0.6667, 0.1667, 0.4346], ["Si", 0.8333, 0.5, 0.4346], ["Si", 0.0, 0.8333, 0.4346], ["Si", 0.0, 0.3333, 0.4346], ["C", 1.0, 0.5, 0.421], ["C", 0.1667, 0.8333, 0.421], ["C", 0.0, 0.0, 0.421], ["C", 0.1667, 0.3333, 0.421], ["C", 0.3333, 0.6667, 0.421], ["C", 0.3333, 0.1667, 0.421], ["C", 0.5, 0.5, 0.421], ["C", 0.6667, 0.8333, 0.421], ["C", 0.5, 1.0, 0.421], ["C", 0.6667, 0.3333, 0.421], ["C", 0.8333, 0.6667, 0.421], ["C", 0.8333, 0.1667, 0.421], ["Si", 1.0, 0.5, 0.3795], ["Si", 0.1667, 0.8333, 0.3795], ["Si", 0.0, 0.0, 0.3795], ["Si", 0.1667, 0.3333, 0.3795], ["Si", 0.3333, 0.6667, 0.3795], ["Si", 0.3333, 0.1667, 0.3795], ["Si", 0.5, 0.5, 0.3795], ["Si", 0.6667, 0.8333, 0.3795], ["Si", 0.5, 1.0, 0.3795], ["Si", 0.6667, 0.3333, 0.3795], ["Si", 0.8333, 0.6667, 0.3795], ["Si", 0.8333, 0.1667, 0.3795], ["C", 0.1667, 0.6667, 0.3657], ["C", 0.3333, 0.0, 0.3657], ["C", 0.1667, 0.1667, 0.3657], ["C", 0.3333, 0.5, 0.3657], ["C", 0.5, 0.8333, 0.3657], ["C", 0.5, 0.3333, 0.3657], ["C", 0.6667, 0.6667, 0.3657], ["C", 0.8333, 0.0, 0.3657], ["C", 0.6667, 0.1667, 0.3657], ["C", 0.8333, 0.5, 0.3657], ["C", 0.0, 0.8333, 0.3657], ["C", 0.0, 0.3333, 0.3657], ["H", 0.1667, 0.6667, 0.3423], ["H", 0.3333, 0.0, 0.3423], ["H", 0.1667, 0.1667, 0.3423], ["H", 0.3333, 0.5, 0.3423], ["H", 0.5, 0.8333, 0.3423], ["H", 0.5, 0.3333, 0.3423], ["H", 0.6667, 0.6667, 0.3423], ["H", 0.8333, 0.0, 0.3423], ["H", 0.6667, 0.1667, 0.3423], ["H", 0.8333, 0.5, 0.3423], ["H", 0.0, 0.8333, 0.3423], ["H", 0.0, 0.3333, 0.3423], ["Si", 0.0045, 0.5029, 0.0008], ["Si", 0.1707, 0.8475, 0.9985], ["Si", 0.9985, 0.0032, 0.0018], ["Si", 0.1669, 0.333, 0.0001], ["Si", 0.33, 0.6703, 0.9973], ["Si", 0.3391, 0.1749, 0.0017], ["Si", 0.5039, 0.5035, 0.9982], ["Si", 0.6672, 0.8341, 0.9998], ["Si", 0.5029, 0.0078, 0.0011], ["Si", 0.669, 0.3352, 0.0004], ["Si", 0.8432, 0.6747, 0.9981], ["Si", 0.8317, 0.1721, 0.001], ["C", 0.1683, 0.6742, 0.0127], ["C", 0.3369, 0.0059, 0.0144], ["C", 0.1681, 0.1689, 0.0146], ["C", 0.3349, 0.504, 0.0121], ["C", 0.4992, 0.835, 0.0123], ["C", 0.5056, 0.3405, 0.0141], ["C", 0.6718, 0.6693, 0.0122], ["C", 0.8308, 0.0033, 0.014], ["C", 0.6682, 0.1711, 0.015], ["C", 0.8364, 0.5041, 0.0124], ["C", 0.0018, 0.8378, 0.0141], ["C", 0.0014, 0.3346, 0.0141], ["Si", 0.1674, 0.6684, 0.0546], ["Si", 0.3335, 0.0004, 0.0554], ["Si", 0.1669, 0.1671, 0.0556], ["Si", 0.3337, 0.501, 0.0543], ["Si", 0.4992, 0.8329, 0.0546], ["Si", 0.5012, 0.3349, 0.0553], ["Si", 0.6679, 0.6669, 0.0545], ["Si", 0.8325, 0.0004, 0.0554], ["Si", 0.6668, 0.1674, 0.0558], ["Si", 0.8338, 0.5012, 0.0547], ["Si", 0.0001, 0.8335, 0.0552], ["Si", 0.0004, 0.3334, 0.0554], ["C", 0.1667, 0.5, 0.0688], ["C", 0.3333, 0.8333, 0.0688], ["C", 0.1667, 1.0, 0.0688], ["C", 0.3333, 0.3333, 0.0688], ["C", 0.5, 0.6667, 0.0688], ["C", 0.5, 0.1667, 0.0688], ["C", 0.6667, 0.5, 0.0688], ["C", 0.8333, 0.8333, 0.0688], ["C", 0.6667, 1.0, 0.0688], ["C", 0.8333, 0.3333, 0.0688], ["C", 0.0, 0.6667, 0.0688], ["C", 0.0, 0.1667, 0.0688], ["Si", 0.1667, 0.5, 0.1103], ["Si", 0.3333, 0.8333, 0.1103], ["Si", 0.1667, 1.0, 0.1103], ["Si", 0.3333, 0.3333, 0.1103], ["Si", 0.5, 0.6667, 0.1103], ["Si", 0.5, 0.1667, 0.1103], ["Si", 0.6667, 0.5, 0.1103], ["Si", 0.8333, 0.8333, 0.1103], ["Si", 0.6667, 1.0, 0.1103], ["Si", 0.8333, 0.3333, 0.1103], ["Si", 0.0, 0.6667, 0.1103], ["Si", 0.0, 0.1667, 0.1103], ["C", 0.1667, 0.6667, 0.1241], ["C", 0.3333, 0.0, 0.1241], ["C", 0.1667, 0.1667, 0.1241], ["C", 0.3333, 0.5, 0.1241], ["C", 0.5, 0.8333, 0.1241], ["C", 0.5, 0.3333, 0.1241], ["C", 0.6667, 0.6667, 0.1241], ["C", 0.8333, 0.0, 0.1241], ["C", 0.6667, 0.1667, 0.1241], ["C", 0.8333, 0.5, 0.1241], ["C", 0.0, 0.8333, 0.1241], ["C", 0.0, 0.3333, 0.1241], ["Si", 0.1667, 0.6667, 0.1654], ["Si", 0.3333, 0.0, 0.1654], ["Si", 0.1667, 0.1667, 0.1654], ["Si", 0.3333, 0.5, 0.1654], ["Si", 0.5, 0.8333, 0.1654], ["Si", 0.5, 0.3333, 0.1654], ["Si", 0.6667, 0.6667, 0.1654], ["Si", 0.8333, 0.0, 0.1654], ["Si", 0.6667, 0.1667, 0.1654], ["Si", 0.8333, 0.5, 0.1654], ["Si", 0.0, 0.8333, 0.1654], ["Si", 0.0, 0.3333, 0.1654], ["C", 1.0, 0.5, 0.1791], ["C", 0.1667, 0.8333, 0.1791], ["C", 0.0, 0.0, 0.1791], ["C", 0.1667, 0.3333, 0.1791], ["C", 0.3333, 0.6667, 0.1791], ["C", 0.3333, 0.1667, 0.1791], ["C", 0.5, 0.5, 0.1791], ["C", 0.6667, 0.8333, 0.1791], ["C", 0.5, 1.0, 0.1791], ["C", 0.6667, 0.3333, 0.1791], ["C", 0.8333, 0.6667, 0.1791], ["C", 0.8333, 0.1667, 0.1791], ["Si", 1.0, 0.5, 0.2205], ["Si", 0.1667, 0.8333, 0.2205], ["Si", 0.0, 0.0, 0.2205], ["Si", 0.1667, 0.3333, 0.2205], ["Si", 0.3333, 0.6667, 0.2205], ["Si", 0.3333, 0.1667, 0.2205], ["Si", 0.5, 0.5, 0.2205], ["Si", 0.6667, 0.8333, 0.2205], ["Si", 0.5, 1.0, 0.2205], ["Si", 0.6667, 0.3333, 0.2205], ["Si", 0.8333, 0.6667, 0.2205], ["Si", 0.8333, 0.1667, 0.2205], ["C", 0.1667, 0.6667, 0.2343], ["C", 0.3333, 0.0, 0.2343], ["C", 0.1667, 0.1667, 0.2343], ["C", 0.3333, 0.5, 0.2343], ["C", 0.5, 0.8333, 0.2343], ["C", 0.5, 0.3333, 0.2343], ["C", 0.6667, 0.6667, 0.2343], ["C", 0.8333, 0.0, 0.2343], ["C", 0.6667, 0.1667, 0.2343], ["C", 0.8333, 0.5, 0.2343], ["C", 0.0, 0.8333, 0.2343], ["C", 0.0, 0.3333, 0.2343], ["H", 0.1667, 0.6667, 0.2578], ["H", 0.3333, 0.0, 0.2578], ["H", 0.1667, 0.1667, 0.2578], ["H", 0.3333, 0.5, 0.2578], ["H", 0.5, 0.8333, 0.2578], ["H", 0.5, 0.3333, 0.2578], ["H", 0.6667, 0.6667, 0.2578], ["H", 0.8333, 0.0, 0.2578], ["H", 0.6667, 0.1667, 0.2578], ["H", 0.8333, 0.5, 0.2578], ["H", 0.0, 0.8333, 0.2578], ["H", 0.0, 0.3333, 0.2578], ["O", 0.1774, 0.0526, 0.6936], ["N", 0.1335, 0.6389, 0.7469], ["Mg", 0.7116, 0.2592, 0.777], ["Mg", 0.5696, 0.3976, 0.9331], ["Si", 0.3293, 0.2668, 0.8869], ["Si", 0.9614, 0.8053, 0.6564], ["Si", 0.48, 0.5795, 0.7218], ["O", 0.3468, 0.858, 0.6877], ["Mg", 0.6574, 0.6787, 0.658], ["O", 0.335, 0.5941, 0.858], ["Si", 0.1527, 0.9793, 0.7259], ["Mg", 0.9624, 0.2873, 0.9298], ["Si", 0.9726, 0.4981, 0.7563], ["O", 0.7206, 0.5385, 0.9028], ["O", 0.6636, 0.1779, 0.7383], ["N", 0.0057, 0.8658, 0.7438], ["O", 0.2854, 0.8429, 0.8543], ["N", 0.3474, 0.3981, 0.7265], ["O", 0.5719, 0.3332, 0.7822], ["Mg", 0.3722, 0.2298, 0.7137], ["Mg", 0.468, 0.8069, 0.8615], ["O", 0.346, 0.1901, 0.9663], ["Mg", 0.2931, 0.6126, 0.7756], ["O", 0.6339, 0.031, 0.867], ["Mg", 0.1364, 0.3616, 0.7175], ["O", 0.1815, 0.4034, 0.7851], ["O", 0.1646, 0.5303, 0.6884], ["Mg", 0.6875, 0.3408, 0.7132], ["O", 0.4662, 0.0257, 0.811], ["O", 0.4921, 0.6491, 0.6882], ["Si", 0.6617, 0.1871, 0.9402], ["O", 0.5126, 0.0296, 0.9651], ["Mg", 0.8529, 0.7218, 0.7163], ["Mg", 0.5124, 0.827, 0.9402], ["O", 0.5266, 0.1886, 0.9207], ["O", 0.5058, 0.5007, 0.9623], ["O", 0.9881, 0.0096, 0.9662], ["O", 0.4411, 0.2402, 0.8683], ["N", 0.1796, 0.9325, 0.8041], ["O", 0.6703, 0.835, 0.9637], ["O", 0.0097, 0.0622, 0.8049], ["O", 0.4958, 0.0081, 0.6366], ["N", 0.3051, 0.2326, 0.8099], ["N", 0.511, 0.2123, 0.6873], ["Mg", 0.1619, 0.6215, 0.8411], ["Mg", 0.0051, 0.2466, 0.8019], ["N", 0.8322, 0.6715, 0.636], ["Si", 0.3027, 0.8929, 0.8193], ["Mg", 0.4977, 0.3244, 0.6524], ["O", 0.2244, 0.2947, 0.8656], ["O", 0.1624, 0.3187, 0.964], ["Mg", 0.1554, 0.4209, 0.8764], ["Si", 0.6026, 0.6736, 0.8144], ["Mg", 0.5073, 0.855, 0.6633], ["Mg", 0.3349, 0.5145, 0.6576], ["Mg", 0.1657, 0.1482, 0.9491], ["O", 0.0633, 0.4046, 0.838], ["Mg", 0.338, 0.0158, 0.6627], ["Mg", 0.7625, 0.7316, 0.9167], ["O", 0.5996, 0.8176, 0.8256], ["Mg", 0.6502, 0.0237, 0.823], ["O", 0.9968, 0.9774, 0.6381], ["Mg", 0.0338, 0.0373, 0.8894], ["O", 0.872, 0.6917, 0.9612], ["Si", 0.7094, 0.9877, 0.8949], ["O", 0.0121, 0.5122, 0.6353], ["O", 0.9642, 0.3559, 0.7393], ["Mg", 0.4955, 0.0393, 0.7143], ["Mg", 0.9957, 0.5395, 0.7044], ["Mg", 0.0892, 0.8219, 0.8718], ["Mg", 0.7, 0.5339, 0.7675], ["O", 0.4174, 0.4187, 0.9069], ["O", 0.8176, 0.1752, 0.9641], ["Mg", 0.294, 0.6978, 0.7154], ["N", 0.1439, 0.4657, 0.9165], ["O", 0.9918, 0.1924, 0.6909], ["Mg", 0.763, 0.5514, 0.8595], ["Mg", 0.0017, 0.3409, 0.6595], ["O", 0.318, 0.1573, 0.6366], ["Mg", 0.5025, 0.5876, 0.879], ["O", 0.6672, 0.0254, 0.6874], ["O", 0.2289, 0.1393, 0.9102], ["O", 0.8924, 0.4674, 0.7877], ["N", 0.9821, 0.844, 0.9097], ["O", 0.67, 0.3216, 0.9642], ["Si", 0.1573, 0.0705, 0.82], ["Mg", 0.6655, 0.1774, 0.6599], ["Mg", 0.3563, 0.0459, 0.9428], ["O", 0.3396, 0.686, 0.6368], ["Mg", 0.8277, 0.0071, 0.9468], ["Si", 0.0272, 0.7868, 0.9399], ["N", 0.1656, 0.3339, 0.6395], ["Mg", 0.9295, 0.8826, 0.7835], ["O", 0.8315, 0.1698, 0.6369], ["N", 0.6084, 0.796, 0.898], ["N", 0.8866, 0.084, 0.9047], ["O", 0.8526, 0.8314, 0.6807], ["O", 0.8423, 0.5199, 0.7359], ["O", 0.7452, 0.7074, 0.794], ["Mg", 0.825, 0.0069, 0.6657], ["Mg", 0.2768, 0.4184, 0.8264], ["Mg", 0.1388, 0.1596, 0.661], ["O", 0.8016, 0.1927, 0.8055], ["O", 0.6055, 0.5752, 0.8429], ["O", 0.992, 0.6974, 0.6814], ["O", 0.9749, 0.6089, 0.8612], ["N", 0.3142, 0.0366, 0.7415], ["O", 0.702, 0.3545, 0.8468], ["Mg", 0.3261, 0.4746, 0.9403], ["O", 0.6429, 0.6036, 0.7304], ["Mg", 0.8754, 0.3833, 0.8284], ["O", 0.4534, 0.5608, 0.7974], ["Mg", 0.3876, 0.1283, 0.7823], ["Mg", 0.1771, 0.6878, 0.6584], ["Mg", 0.8976, 0.5125, 0.9034], ["Mg", 0.8389, 0.499, 0.652], ["Mg", 0.5152, 0.3216, 0.8282], ["O", 0.1078, 0.0022, 0.8533], ["Si", 0.1497, 0.5828, 0.9411], ["O", 0.6709, 0.3339, 0.6339], ["N", 0.1734, 0.8785, 0.9618], ["Mg", 0.1621, 0.819, 0.7667], ["O", 0.0165, 0.4926, 0.9652], ["N", 0.3178, 0.6659, 0.9585], ["O", 0.6356, 0.0263, 0.9238], ["Mg", 0.6073, 0.213, 0.8796], ["O", 0.6647, 0.8474, 0.6375], ["O", 0.838, 0.3653, 0.6838], ["O", 0.4275, 0.676, 0.7414], ["Mg", 0.8218, 0.1813, 0.7139], ["O", 0.0711, 0.667, 0.9246], ["O", 0.145, 0.8418, 0.6381], ["N", 0.5016, 0.5011, 0.6389], ["O", 0.7939, 0.3054, 0.9165], ["Mg", 0.34, 0.3711, 0.7733], ["O", 0.2644, 0.7381, 0.8037]]}, "structure_after_r2scan": {"lattice_angstrom": [[9.228, 5.328, 0.0], [-9.228, 5.328, 0.0], [0.0, 0.0, 45.671]], "sites_fractional": [["Si", 0.002, 0.4992, 0.599], ["Si", 0.1606, 0.833, 0.6001], ["Si", 0.9979, 0.9945, 0.6001], ["Si", 0.1667, 0.3317, 0.6027], ["Si", 0.3346, 0.6675, 0.6002], ["Si", 0.3275, 0.1626, 0.6002], ["Si", 0.4982, 0.4978, 0.6021], ["Si", 0.6648, 0.8329, 0.6006], ["Si", 0.4977, 0.9993, 0.6002], ["Si", 0.6658, 0.3306, 0.5979], ["Si", 0.8287, 0.6638, 0.5989], ["Si", 0.8335, 0.1662, 0.6005], ["C", 0.1672, 0.669, 0.5869], ["C", 0.3298, 0.9972, 0.5869], ["C", 0.1629, 0.1632, 0.5869], ["C", 0.332, 0.4995, 0.587], ["C", 0.4998, 0.8341, 0.5866], ["C", 0.4966, 0.3295, 0.5865], ["C", 0.6635, 0.6661, 0.5863], ["C", 0.8332, 0.9987, 0.5873], ["C", 0.6656, 0.1635, 0.5861], ["C", 0.8332, 0.4985, 0.5857], ["C", 0.9971, 0.831, 0.5857], ["C", 0.9998, 0.3318, 0.5866], ["Si", 0.167, 0.6673, 0.545], ["Si", 0.3325, 0.9993, 0.5451], ["Si", 0.1658, 0.1662, 0.5454], ["Si", 0.3331, 0.4998, 0.5457], ["Si", 0.5001, 0.8331, 0.5451], ["Si", 0.4988, 0.3327, 0.5452], ["Si", 0.6654, 0.6664, 0.5452], ["Si", 0.8336, 0.9998, 0.5453], ["Si", 0.6666, 0.1658, 0.5448], ["Si", 0.8333, 0.4996, 0.5446], ["Si", 0.9997, 0.8332, 0.5446], ["Si", 0.0002, 0.3329, 0.5453], ["C", 0.1667, 0.5, 0.5312], ["C", 0.3333, 0.8333, 0.5312], ["C", 0.1667, 1.0, 0.5312], ["C", 0.3333, 0.3333, 0.5312], ["C", 0.5, 0.6667, 0.5312], ["C", 0.5, 0.1667, 0.5312], ["C", 0.6667, 0.5, 0.5312], ["C", 0.8333, 0.8333, 0.5312], ["C", 0.6667, 1.0, 0.5312], ["C", 0.8333, 0.3333, 0.5312], ["C", 0.0, 0.6667, 0.5312], ["C", 0.0, 0.1667, 0.5312], ["Si", 0.1667, 0.5, 0.4898], ["Si", 0.3333, 0.8333, 0.4898], ["Si", 0.1667, 1.0, 0.4898], ["Si", 0.3333, 0.3333, 0.4898], ["Si", 0.5, 0.6667, 0.4898], ["Si", 0.5, 0.1667, 0.4898], ["Si", 0.6667, 0.5, 0.4898], ["Si", 0.8333, 0.8333, 0.4898], ["Si", 0.6667, 1.0, 0.4898], ["Si", 0.8333, 0.3333, 0.4898], ["Si", 0.0, 0.6667, 0.4898], ["Si", 0.0, 0.1667, 0.4898], ["C", 0.1667, 0.6667, 0.476], ["C", 0.3333, 0.0, 0.476], ["C", 0.1667, 0.1667, 0.476], ["C", 0.3333, 0.5, 0.476], ["C", 0.5, 0.8333, 0.476], ["C", 0.5, 0.3333, 0.476], ["C", 0.6667, 0.6667, 0.476], ["C", 0.8333, 0.0, 0.476], ["C", 0.6667, 0.1667, 0.476], ["C", 0.8333, 0.5, 0.476], ["C", 0.0, 0.8333, 0.476], ["C", 0.0, 0.3333, 0.476], ["Si", 0.1667, 0.6667, 0.4346], ["Si", 0.3333, 0.0, 0.4346], ["Si", 0.1667, 0.1667, 0.4346], ["Si", 0.3333, 0.5, 0.4346], ["Si", 0.5, 0.8333, 0.4346], ["Si", 0.5, 0.3333, 0.4346], ["Si", 0.6667, 0.6667, 0.4346], ["Si", 0.8333, 0.0, 0.4346], ["Si", 0.6667, 0.1667, 0.4346], ["Si", 0.8333, 0.5, 0.4346], ["Si", 0.0, 0.8333, 0.4346], ["Si", 0.0, 0.3333, 0.4346], ["C", 1.0, 0.5, 0.421], ["C", 0.1667, 0.8333, 0.421], ["C", 0.0, 0.0, 0.421], ["C", 0.1667, 0.3333, 0.421], ["C", 0.3333, 0.6667, 0.421], ["C", 0.3333, 0.1667, 0.421], ["C", 0.5, 0.5, 0.421], ["C", 0.6667, 0.8333, 0.421], ["C", 0.5, 1.0, 0.421], ["C", 0.6667, 0.3333, 0.421], ["C", 0.8333, 0.6667, 0.421], ["C", 0.8333, 0.1667, 0.421], ["Si", 1.0, 0.5, 0.3795], ["Si", 0.1667, 0.8333, 0.3795], ["Si", 0.0, 0.0, 0.3795], ["Si", 0.1667, 0.3333, 0.3795], ["Si", 0.3333, 0.6667, 0.3795], ["Si", 0.3333, 0.1667, 0.3795], ["Si", 0.5, 0.5, 0.3795], ["Si", 0.6667, 0.8333, 0.3795], ["Si", 0.5, 1.0, 0.3795], ["Si", 0.6667, 0.3333, 0.3795], ["Si", 0.8333, 0.6667, 0.3795], ["Si", 0.8333, 0.1667, 0.3795], ["C", 0.1667, 0.6667, 0.3657], ["C", 0.3333, 0.0, 0.3657], ["C", 0.1667, 0.1667, 0.3657], ["C", 0.3333, 0.5, 0.3657], ["C", 0.5, 0.8333, 0.3657], ["C", 0.5, 0.3333, 0.3657], ["C", 0.6667, 0.6667, 0.3657], ["C", 0.8333, 0.0, 0.3657], ["C", 0.6667, 0.1667, 0.3657], ["C", 0.8333, 0.5, 0.3657], ["C", 0.0, 0.8333, 0.3657], ["C", 0.0, 0.3333, 0.3657], ["H", 0.1667, 0.6667, 0.3423], ["H", 0.3333, 0.0, 0.3423], ["H", 0.1667, 0.1667, 0.3423], ["H", 0.3333, 0.5, 0.3423], ["H", 0.5, 0.8333, 0.3423], ["H", 0.5, 0.3333, 0.3423], ["H", 0.6667, 0.6667, 0.3423], ["H", 0.8333, 0.0, 0.3423], ["H", 0.6667, 0.1667, 0.3423], ["H", 0.8333, 0.5, 0.3423], ["H", 0.0, 0.8333, 0.3423], ["H", 0.0, 0.3333, 0.3423], ["Si", 0.0034, 0.4999, 0.0008], ["Si", 0.1694, 0.8437, 0.9985], ["Si", 0.9975, 1.0, 0.0017], ["Si", 0.166, 0.3296, 0.0], ["Si", 0.329, 0.6666, 0.9973], ["Si", 0.339, 0.1721, 0.0015], ["Si", 0.5034, 0.5009, 0.9982], ["Si", 0.666, 0.8309, 0.9999], ["Si", 0.5028, 0.0055, 0.001], ["Si", 0.6684, 0.3323, 0.0002], ["Si", 0.8421, 0.6714, 0.9983], ["Si", 0.8305, 0.1688, 0.0009], ["C", 0.1673, 0.6712, 0.0127], ["C", 0.3364, 0.0033, 0.0142], ["C", 0.1676, 0.166, 0.0145], ["C", 0.3343, 0.5012, 0.012], ["C", 0.4984, 0.8328, 0.0122], ["C", 0.5052, 0.3379, 0.014], ["C", 0.671, 0.6666, 0.0123], ["C", 0.8303, 0.0009, 0.014], ["C", 0.6679, 0.1688, 0.0151], ["C", 0.8357, 0.5014, 0.0124], ["C", 0.0009, 0.8351, 0.0141], ["C", 0.0005, 0.332, 0.0139], ["Si", 0.1672, 0.6679, 0.0545], ["Si", 0.3334, 0.0, 0.0552], ["Si", 0.1669, 0.1665, 0.0554], ["Si", 0.3335, 0.5003, 0.0542], ["Si", 0.4989, 0.8325, 0.0545], ["Si", 0.5012, 0.3345, 0.0551], ["Si", 0.6678, 0.6663, 0.0544], ["Si", 0.8324, 0.0001, 0.0553], ["Si", 0.6667, 0.167, 0.0557], ["Si", 0.8335, 0.5006, 0.0546], ["Si", 0.0, 0.8331, 0.0551], ["Si", 0.0001, 0.3327, 0.0553], ["C", 0.1667, 0.5, 0.0688], ["C", 0.3333, 0.8333, 0.0688], ["C", 0.1667, 1.0, 0.0688], ["C", 0.3333, 0.3333, 0.0688], ["C", 0.5, 0.6667, 0.0688], ["C", 0.5, 0.1667, 0.0688], ["C", 0.6667, 0.5, 0.0688], ["C", 0.8333, 0.8333, 0.0688], ["C", 0.6667, 1.0, 0.0688], ["C", 0.8333, 0.3333, 0.0688], ["C", 0.0, 0.6667, 0.0688], ["C", 0.0, 0.1667, 0.0688], ["Si", 0.1667, 0.5, 0.1103], ["Si", 0.3333, 0.8333, 0.1103], ["Si", 0.1667, 1.0, 0.1103], ["Si", 0.3333, 0.3333, 0.1103], ["Si", 0.5, 0.6667, 0.1103], ["Si", 0.5, 0.1667, 0.1103], ["Si", 0.6667, 0.5, 0.1103], ["Si", 0.8333, 0.8333, 0.1103], ["Si", 0.6667, 1.0, 0.1103], ["Si", 0.8333, 0.3333, 0.1103], ["Si", 0.0, 0.6667, 0.1103], ["Si", 0.0, 0.1667, 0.1103], ["C", 0.1667, 0.6667, 0.1241], ["C", 0.3333, 0.0, 0.1241], ["C", 0.1667, 0.1667, 0.1241], ["C", 0.3333, 0.5, 0.1241], ["C", 0.5, 0.8333, 0.1241], ["C", 0.5, 0.3333, 0.1241], ["C", 0.6667, 0.6667, 0.1241], ["C", 0.8333, 0.0, 0.1241], ["C", 0.6667, 0.1667, 0.1241], ["C", 0.8333, 0.5, 0.1241], ["C", 0.0, 0.8333, 0.1241], ["C", 0.0, 0.3333, 0.1241], ["Si", 0.1667, 0.6667, 0.1654], ["Si", 0.3333, 0.0, 0.1654], ["Si", 0.1667, 0.1667, 0.1654], ["Si", 0.3333, 0.5, 0.1654], ["Si", 0.5, 0.8333, 0.1654], ["Si", 0.5, 0.3333, 0.1654], ["Si", 0.6667, 0.6667, 0.1654], ["Si", 0.8333, 0.0, 0.1654], ["Si", 0.6667, 0.1667, 0.1654], ["Si", 0.8333, 0.5, 0.1654], ["Si", 0.0, 0.8333, 0.1654], ["Si", 0.0, 0.3333, 0.1654], ["C", 1.0, 0.5, 0.1791], ["C", 0.1667, 0.8333, 0.1791], ["C", 0.0, 0.0, 0.1791], ["C", 0.1667, 0.3333, 0.1791], ["C", 0.3333, 0.6667, 0.1791], ["C", 0.3333, 0.1667, 0.1791], ["C", 0.5, 0.5, 0.1791], ["C", 0.6667, 0.8333, 0.1791], ["C", 0.5, 1.0, 0.1791], ["C", 0.6667, 0.3333, 0.1791], ["C", 0.8333, 0.6667, 0.1791], ["C", 0.8333, 0.1667, 0.1791], ["Si", 1.0, 0.5, 0.2205], ["Si", 0.1667, 0.8333, 0.2205], ["Si", 0.0, 0.0, 0.2205], ["Si", 0.1667, 0.3333, 0.2205], ["Si", 0.3333, 0.6667, 0.2205], ["Si", 0.3333, 0.1667, 0.2205], ["Si", 0.5, 0.5, 0.2205], ["Si", 0.6667, 0.8333, 0.2205], ["Si", 0.5, 1.0, 0.2205], ["Si", 0.6667, 0.3333, 0.2205], ["Si", 0.8333, 0.6667, 0.2205], ["Si", 0.8333, 0.1667, 0.2205], ["C", 0.1667, 0.6667, 0.2343], ["C", 0.3333, 0.0, 0.2343], ["C", 0.1667, 0.1667, 0.2343], ["C", 0.3333, 0.5, 0.2343], ["C", 0.5, 0.8333, 0.2343], ["C", 0.5, 0.3333, 0.2343], ["C", 0.6667, 0.6667, 0.2343], ["C", 0.8333, 0.0, 0.2343], ["C", 0.6667, 0.1667, 0.2343], ["C", 0.8333, 0.5, 0.2343], ["C", 0.0, 0.8333, 0.2343], ["C", 0.0, 0.3333, 0.2343], ["H", 0.1667, 0.6667, 0.2578], ["H", 0.3333, 0.0, 0.2578], ["H", 0.1667, 0.1667, 0.2578], ["H", 0.3333, 0.5, 0.2578], ["H", 0.5, 0.8333, 0.2578], ["H", 0.5, 0.3333, 0.2578], ["H", 0.6667, 0.6667, 0.2578], ["H", 0.8333, 0.0, 0.2578], ["H", 0.6667, 0.1667, 0.2578], ["H", 0.8333, 0.5, 0.2578], ["H", 0.0, 0.8333, 0.2578], ["H", 0.0, 0.3333, 0.2578], ["O", 0.1766, 0.0359, 0.6929], ["N", 0.1341, 0.6226, 0.7462], ["Mg", 0.7126, 0.2427, 0.7766], ["Mg", 0.5643, 0.3852, 0.9339], ["Si", 0.3265, 0.2502, 0.8872], ["Si", 0.9609, 0.7985, 0.6564], ["Si", 0.4796, 0.5656, 0.7216], ["O", 0.3456, 0.8469, 0.6875], ["Mg", 0.6564, 0.6721, 0.6578], ["O", 0.3347, 0.5745, 0.858], ["Si", 0.153, 0.9641, 0.7255], ["Mg", 0.9577, 0.2764, 0.9292], ["Si", 0.9738, 0.4824, 0.7564], ["O", 0.7154, 0.526, 0.9027], ["O", 0.6646, 0.1635, 0.7378], ["N", 0.0059, 0.8511, 0.7436], ["O", 0.2836, 0.824, 0.8542], ["N", 0.3462, 0.3841, 0.726], ["O", 0.5727, 0.3167, 0.7818], ["Mg", 0.3732, 0.2159, 0.7141], ["Mg", 0.4666, 0.7886, 0.8614], ["O", 0.3463, 0.1859, 0.966], ["Mg", 0.2929, 0.5939, 0.7756], ["O", 0.632, 0.0158, 0.8667], ["Mg", 0.1357, 0.349, 0.7172], ["O", 0.1802, 0.3844, 0.7852], ["O", 0.1641, 0.5197, 0.6879], ["Mg", 0.6878, 0.3281, 0.7134], ["O", 0.4634, 0.0046, 0.8106], ["O", 0.4901, 0.6386, 0.6885], ["Si", 0.6574, 0.175, 0.9409], ["O", 0.5137, 0.0291, 0.965], ["Mg", 0.8511, 0.7122, 0.7159], ["Mg", 0.51, 0.8132, 0.9394], ["O", 0.5243, 0.1789, 0.9208], ["O", 0.505, 0.4971, 0.9622], ["O", 0.9865, 0.0054, 0.9662], ["O", 0.4401, 0.2278, 0.8684], ["N", 0.1774, 0.9138, 0.8039], ["O", 0.667, 0.8291, 0.964], ["O", 0.0106, 0.045, 0.8048], ["O", 0.4946, 0.0029, 0.6364], ["N", 0.3054, 0.2151, 0.8101], ["N", 0.5118, 0.2025, 0.6871], ["Mg", 0.1589, 0.6031, 0.8412], ["Mg", 0.0034, 0.2278, 0.8019], ["N", 0.8321, 0.6654, 0.636], ["Si", 0.2996, 0.8732, 0.8192], ["Mg", 0.4973, 0.3178, 0.6527], ["O", 0.2162, 0.2719, 0.8663], ["O", 0.1612, 0.3127, 0.964], ["Mg", 0.1539, 0.4043, 0.8768], ["Si", 0.6023, 0.656, 0.8142], ["Mg", 0.5064, 0.8487, 0.6622], ["Mg", 0.3331, 0.5077, 0.6575], ["Mg", 0.1646, 0.1418, 0.9491], ["O", 0.061, 0.3861, 0.8382], ["Mg", 0.3359, 0.0086, 0.6627], ["Mg", 0.7605, 0.7193, 0.917], ["O", 0.5987, 0.7994, 0.8254], ["Mg", 0.6482, 0.0051, 0.8228], ["O", 0.9943, 0.9713, 0.638], ["Mg", 0.0322, 0.0248, 0.8889], ["O", 0.8707, 0.6852, 0.9614], ["Si", 0.7068, 0.9747, 0.8949], ["O", 0.0111, 0.5067, 0.6353], ["O", 0.9642, 0.3399, 0.7393], ["Mg", 0.4979, 0.0282, 0.7134], ["Mg", 0.9973, 0.5314, 0.7047], ["Mg", 0.0888, 0.8061, 0.8728], ["Mg", 0.6985, 0.5179, 0.7671], ["O", 0.411, 0.4025, 0.9072], ["O", 0.8124, 0.1671, 0.9639], ["Mg", 0.2981, 0.6849, 0.7148], ["N", 0.1398, 0.457, 0.9163], ["O", 0.9919, 0.1811, 0.6903], ["Mg", 0.7619, 0.5344, 0.8595], ["Mg", 0.0013, 0.3343, 0.6593], ["O", 0.3177, 0.1519, 0.6366], ["Mg", 0.5052, 0.5719, 0.8793], ["O", 0.6668, 0.0161, 0.6867], ["O", 0.2287, 0.1214, 0.9106], ["O", 0.8955, 0.4502, 0.788], ["N", 0.978, 0.8315, 0.9094], ["O", 0.6689, 0.3158, 0.9641], ["Si", 0.1574, 0.0531, 0.8202], ["Mg", 0.6656, 0.1706, 0.6595], ["Mg", 0.3509, 0.0385, 0.9419], ["O", 0.3386, 0.6803, 0.6366], ["Mg", 0.8248, 0.9985, 0.9469], ["Si", 0.0253, 0.7793, 0.94], ["N", 0.1652, 0.327, 0.6394], ["Mg", 0.9354, 0.8621, 0.7847], ["O", 0.8308, 0.1646, 0.6367], ["N", 0.6076, 0.7827, 0.8979], ["N", 0.8849, 0.0728, 0.9044], ["O", 0.8525, 0.824, 0.6806], ["O", 0.8429, 0.5049, 0.7366], ["O", 0.7454, 0.6892, 0.794], ["Mg", 0.8257, 0.9995, 0.6646], ["Mg", 0.2747, 0.3996, 0.8267], ["Mg", 0.1387, 0.1519, 0.6609], ["O", 0.7998, 0.1737, 0.8052], ["O", 0.6047, 0.5581, 0.8427], ["O", 0.9917, 0.6891, 0.6814], ["O", 0.9734, 0.594, 0.8619], ["N", 0.3148, 0.0235, 0.7412], ["O", 0.7004, 0.3375, 0.8467], ["Mg", 0.3245, 0.4671, 0.9405], ["O", 0.642, 0.5868, 0.7296], ["Mg", 0.8724, 0.3621, 0.8285], ["O", 0.454, 0.5428, 0.797], ["Mg", 0.3872, 0.1106, 0.7826], ["Mg", 0.1759, 0.6808, 0.6583], ["Mg", 0.8952, 0.5015, 0.9043], ["Mg", 0.839, 0.4932, 0.6526], ["Mg", 0.5147, 0.3059, 0.8281], ["O", 0.1061, 0.983, 0.8533], ["Si", 0.148, 0.5751, 0.9411], ["O", 0.6712, 0.3296, 0.634], ["N", 0.171, 0.8738, 0.9617], ["Mg", 0.164, 0.8031, 0.7661], ["O", 0.015, 0.4886, 0.9652], ["N", 0.316, 0.6585, 0.9584], ["O", 0.6313, 0.014, 0.9235], ["Mg", 0.6065, 0.2, 0.8801], ["O", 0.6638, 0.8406, 0.6372], ["O", 0.8392, 0.357, 0.6838], ["O", 0.4288, 0.6618, 0.7416], ["Mg", 0.8224, 0.1689, 0.7134], ["O", 0.0719, 0.6612, 0.9246], ["O", 0.143, 0.8361, 0.6381], ["N", 0.5004, 0.4946, 0.6388], ["O", 0.7893, 0.293, 0.9164], ["Mg", 0.3389, 0.3529, 0.7734], ["O", 0.2614, 0.7184, 0.8036]]}, "definitions": "The barrier for holes is the channel's valence edge less the insulator's, and that for electrons is the insulator's conduction edge less the channel's. By our own rule, the glass's valence edge passes over one filled level for every 20 anions, which in oxides usually puts it 0.2 to 0.7 eV under the highest, and with nitrogen can put it further. Its conduction edge passes over up to as many empty levels that are spread over fewer than ten atoms.", "run_times": ["r²SCAN and HSE06 on the channel's crystal (8 atoms): 8 s on 16 vCPUs (Intel Xeon).", "melt, quench and vibrations of the glass with PET-MAD, 6 runs (134 atoms): 1,095 to 1,670 s each on 4 vCPUs (Intel Xeon).", "r²SCAN relaxation of the glass in the DFT code, 6 runs (134 atoms): 159 to 777 s each on 16 vCPUs (AMD EPYC, Intel Xeon).", "levels of the glass in the DFT code, once with HSE06 and twice with dielectric-dependent PBE0, 6 runs (134 atoms): 255 to 763 s each on 16 vCPUs (AMD EPYC, Intel Xeon).", "melt and quench of the insulator on the channel with PET-MAD, 10 runs (304 atoms): 1,289 to 2,109 s each on 16 vCPUs (AMD EPYC).", "r²SCAN relaxation of the stack in the DFT code, 10 runs (400 atoms): 158 to 415 s each on 16 vCPUs (AMD EPYC, Intel Xeon)."]}